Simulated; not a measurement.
{"property": "hyperfine couplings of a paramagnetic defect, as ESR and ENDOR would see them", "host": "SiGe, ordered as zinc blende (the real alloy is random)", "formula": "SiGe", "defect": "a vacancy of Si next to an interstitial H", "symbol": "v_Si–H_i", "charge": -1, "spin_S": "1", "method": "Every coupling is calculated by DFT, and not measured, in the plane-wave PAW program VASP 6.6.1 (a patched build), with the tensors as in Szász, Hornos, Marsman and Gali (Phys. Rev. B 88, 075202). Each is under its method's name: the screened hybrid HSE06; DD-PBE0, an unscreened hybrid with a share of 1/ε∞ = 0.081 of exact exchange (with ε∞ from HSE06 in our DFT code); the meta-GGA r²SCAN; or the GGA PBEsol. With less exact exchange a trapped carrier tends to spread further. The cell has 216 sites, on r²SCAN's lattice from our DFT code, with the Γ point alone, a cutoff of 400 eV and the PAW files Ge_GW, H and Si_GW. The starting structure and the spin came from an earlier search over sites, shapes and spins, in r²SCAN and HSE06 in our DFT code. HSE06 relaxed it at that spin, aiming at forces under 0.05 eV/Å. Each method was then made self-consistent at that one structure and spin, from HSE06's orbitals. To show the one k-point's error, which is probably smaller in the hybrids, PBEsol was also run on a 2×2×2 Monkhorst–Pack mesh. It leaves out the frozen core's polarisation at Ge and Si. No quadrupole coupling is given for Ge, as the field gradient there depends too much on the PAW file or on spin–orbit coupling. No zero-field splitting is given, since this method can't give one for spins on heavier atoms or on separate anions. The calculation is scalar-relativistic, with no spin–orbit coupling, and so has no g shift and no orbital term. It has no vibrations either. Nuclear spins, moments and abundances are from EasySpin's table, after Stone (IAEA INDC(NDS)-0658 and 0650).", "lab_check": "For nuclei other than transition-metal guests' own, the method passed its check against 73 measured couplings of 45 centres: HSE06's median error in a coupling's size was 7%, with 65 within 30%. DD-PBE0's was 7%, r²SCAN's 10% and PBEsol's 19%. HSE06's median error in 16 measured quadrupole couplings' sizes was 8%, and 58 of 71 centres had the point group of their source's model. Signs weren't checked, and many of the measured values were read from abstracts or from others' tables. Another 8 measured centres have no finished calculation.", "known_error": "In tests in HSE06 on a few centres, the largest coupling of the atom with the most spin changed by up to 7% in a cell twice as large (5 centres, in SiC, AlN, Si₃N₄ and HfO₂), by up to 3% with a higher cutoff and finer grids (9 centres), and by under 1% when relaxed further (10). In the first two of those tests, weaker couplings changed by up to 11% and 6%. All of those were at the Γ point. For five more centres in smaller cells of InGaZnO₄, In₂O₃ and ZnO, three of them at a mean-value point, the higher cutoff and finer grids changed none by over 4%. In narrower gaps the spin reaches further, and the errors are larger: for Se⁺ in Si, in PBEsol, 512 sites on a mesh changed the nearest Si's coupling by about 20%, and a weaker one by over a factor of two. Each PAW file was tested on a few small radicals or free ions, against all-electron X2C in PySCF in the same functional, with the coupling's operator by our own code. Each isotope below has VASP's error in a for the worst test with s-like spin, and for the worst with pure p or d spin, whose a comes from polarisation alone, where there was such a test. Those errors are percentages of the all-electron HSE06 value, and a positive one lies on the side away from zero. With p or d spin, much of r²SCAN's and PBEsol's difference from HSE06 in a is this error in the core's treatment, so b and the atoms' spins compare the functionals more fairly. The field gradients weren't tested in that way. Quadrupole couplings of B, Zn, Ga, Ge and In may be somewhat off. Searching 61 defects again, with three times the random moves, found a lower state at 7 of their 183 stable charges (4%).", "definitions": "Couplings are for H = S·A·I, with the state's whole spin S, and include the sign of the isotope's magnetic moment. The isotropic part a is the contact term. The axial part b is half of the dipolar principal value of largest size, so an axial tensor has a + 2b along its axis and a − b across it. At g = 2, 28.0 MHz splits a line by 1 mT. Vzz is the electric field gradient's principal value of largest size, and η is |Vxx − Vyy|/|Vzz|. In the methods other than HSE06, b and Vzz are from the principal values whose axes lie nearest to HSE06's. An atom's spin is the net spin, in electrons, of all the space that is nearer to it than to any other atom, so a vacancy's is shared among its neighbours. The parts by angular momentum are those within its PAW sphere, which misses much of a diffuse orbital and can take in some of a neighbour's. Places are in Å from the defect's middle. They and the axes are in the Cartesian frame of the primitive cell below. A small v is a vacancy.", "notes": ["Another state, with Sz = 0, was relaxed too, and in HSE06 lies 0.07 eV above this one. That one has opposed spins, and so is a mixture of spin states, whose own energies usually lie further apart.", "In PBEsol on the mesh a level is partly filled, or a filled one lies above an empty one, so there the state isn't a gapped ground state at this spin."], "structure_in_HSE06": {"in_words": "One H lies between the sites, with 1 Ge at 1.53 Å. A 4-fold site of Si is empty, 1.01 Å from the H.", "atoms_as_element_x_y_z_spin": ["H 0.28 -0.30 0.30 0.07", "Ge 1.19 -1.17 1.17 0.00", "Ge -1.57 1.58 0.90 0.30", "Ge -1.57 -0.90 -1.58 0.30", "Ge 0.93 1.59 -1.59 0.30", "Si -0.27 -2.51 2.51 0.00", "Si 2.52 -2.51 -0.29 0.00", "Si 2.52 0.29 2.51 0.00"]}, "spin_on_all_atoms_by_element": {"HSE06": {"Ge": 1.28, "H": 0.07, "Si": 0.65}, "DD-PBE0": {"Ge": 1.22, "H": 0.06, "Si": 0.71}, "r²SCAN": {"Ge": 1.26, "H": 0.07, "Si": 0.67}, "PBEsol": {"Ge": 1.17, "H": 0.05, "Si": 0.78}, "PBEsol on the mesh": {"Ge": 1.19, "H": 0.07, "Si": 0.74}}, "isotopes": {"¹H": {"I": "1/2", "γ/2π_MHz/T": 42.577, "natural_abundance_percent": 99.9885, "tests_on_radicals": {"with s-like spin": {"all_electron_a_in_HSE06_MHz": 1440, "VASP's_error_percent": {"HSE06": 0, "r²SCAN": 1, "PBEsol": 0}}}}, "⁷³Ge": {"I": "9/2", "γ/2π_MHz/T": -1.49, "Q_barn": -0.19, "natural_abundance_percent": 7.73, "tests_on_radicals": {"with s-like spin": {"all_electron_a_in_HSE06_MHz": -209, "VASP's_error_percent": {"HSE06": 1, "r²SCAN": -2, "PBEsol": 1}}, "with pure p spin": {"all_electron_a_in_HSE06_MHz": -60.2, "VASP's_error_percent": {"HSE06": -3, "r²SCAN": -14, "PBEsol": 0}}, "VASP's_error_in_b_in_HSE06_percent": 1}}, "²⁹Si": {"I": "1/2", "γ/2π_MHz/T": -8.465, "natural_abundance_percent": 4.6832, "tests_on_radicals": {"with s-like spin": {"all_electron_a_in_HSE06_MHz": -416, "VASP's_error_percent": {"HSE06": 1, "r²SCAN": -5, "PBEsol": 2}}, "with pure p spin": {"all_electron_a_in_HSE06_MHz": -145, "VASP's_error_percent": {"HSE06": 3, "r²SCAN": -15, "PBEsol": 8}}, "VASP's_error_in_b_in_HSE06_percent": -1}}}, "about_the_shells": "No symmetry was imposed on the runs. The approximate point group has those of the crystal's operations that keep the nearby atoms within 0.07 Å (0.2 Å in a flexible network, if its bonds match), and the main spins and their couplings within 15%, in HSE06 or on a mesh if one was run. Spins and tensors are averaged over it, since the supercell and its k-point often have less symmetry than the defect. Where they split like nuclei by more than that, the group found is too low. A shell is the nuclei of one element that lie about as far from the defect's middle and whose principal values match within about 5% of the largest, by symmetry or by chance. Its values are their mean, and its place, neighbours and axis are those of one of them. Only the defect's own atoms, those with the most spin and the most strongly coupled are given, and none that lies nearly as close to the defect's image in the next cell. The values are for one frozen structure, whose spin can be gathered on fewer atoms than ESR finds. A real centre that hops or tunnels between like distortions shows their average, and one on another of the host's sites may differ.", "approximate_point_group": "C3v", "shells": [{"nucleus": "¹H", "count": 1, "role": "the defect's own", "place_Å": "0.28 -0.30 0.30", "from_the_nearest_atom_with_the_most_spin_Å": 2.71, "neighbours": "1 Ge at 1.53 Å", "spin_on_each_atom": {"HSE06": 0.075, "DD-PBE0": 0.064, "r²SCAN": 0.065, "PBEsol": 0.052, "PBEsol on the mesh": 0.065}, "isotropic_a_MHz": {"HSE06": -0.9, "DD-PBE0": -1.14, "r²SCAN": -0.07, "PBEsol": -0.87, "PBEsol on the mesh": -0.09}, "axial_b_MHz": {"HSE06": 0.38, "DD-PBE0": 0.38, "r²SCAN": 0.43, "PBEsol": 0.37, "PBEsol on the mesh": 0.31}, "principal_values_in_HSE06_MHz": [-1.27, -1.27, -0.15], "axis_of_b_in_HSE06": "-0.58 0.58 -0.58"}, {"nucleus": "⁷³Ge", "count": 3, "role": "the one with the most spin in HSE06", "place_Å": "0.93 1.59 -1.59", "neighbours": "3 Si at 2.40 to 2.43 Å and 1 H at 2.74 Å", "spin_on_each_atom": {"HSE06": 0.3, "DD-PBE0": 0.263, "r²SCAN": 0.28, "PBEsol": 0.222, "PBEsol on the mesh": 0.242}, "spin_in_its_sphere_in_HSE06": {"s": 0.058, "p": 0.134, "d": 0.001}, "isotropic_a_MHz": {"HSE06": -104, "DD-PBE0": -90.9, "r²SCAN": -96.3, "PBEsol": -79.6, "PBEsol on the mesh": -80.9}, "axial_b_MHz": {"HSE06": -7.05, "DD-PBE0": -6.03, "r²SCAN": -6.69, "PBEsol": -4.87, "PBEsol on the mesh": -5.4}, "principal_values_in_HSE06_MHz": [-118, -97.3, -97.0], "axis_of_b_in_HSE06": "0.59 0.57 -0.57"}, {"nucleus": "²⁹Si", "count": 6, "place_Å": "2.42 0.32 -3.02", "from_the_nearest_atom_with_the_most_spin_Å": 2.43, "neighbours": "4 Ge at 2.40 to 2.43 Å", "spin_on_each_atom": {"HSE06": 0.057, "DD-PBE0": 0.057, "r²SCAN": 0.056, "PBEsol": 0.054, "PBEsol on the mesh": 0.055}, "spin_in_its_sphere_in_HSE06": {"s": 0.003, "p": 0.016, "d": 0.003}, "isotropic_a_MHz": {"HSE06": -14.2, "DD-PBE0": -13.0, "r²SCAN": -16.0, "PBEsol": -11.7, "PBEsol on the mesh": -17.2}, "axial_b_MHz": {"HSE06": -3.04, "DD-PBE0": -2.94, "r²SCAN": -2.97, "PBEsol": -2.72, "PBEsol on the mesh": -2.52}, "principal_values_in_HSE06_MHz": [-20.3, -11.7, -10.7], "axis_of_b_in_HSE06": "0.62 -0.52 -0.59"}, {"nucleus": "²⁹Si", "count": 6, "place_Å": "5.25 0.30 -5.83", "from_the_nearest_atom_with_the_most_spin_Å": 6.19, "neighbours": "4 Ge at 2.40 to 2.41 Å", "spin_on_each_atom": {"HSE06": 0.017, "DD-PBE0": 0.018, "r²SCAN": 0.018, "PBEsol": 0.018, "PBEsol on the mesh": 0.019}, "spin_in_its_sphere_in_HSE06": {"s": 0.001, "p": 0.007}, "isotropic_a_MHz": {"HSE06": -4.93, "DD-PBE0": -4.96, "r²SCAN": -6.27, "PBEsol": -5.25, "PBEsol on the mesh": -8.03}, "axial_b_MHz": {"HSE06": -1.11, "DD-PBE0": -1.15, "r²SCAN": -1.16, "PBEsol": -1.07, "PBEsol on the mesh": -0.91}, "principal_values_in_HSE06_MHz": [-7.15, -3.89, -3.74], "axis_of_b_in_HSE06": "-0.65 0.40 0.65"}, {"nucleus": "⁷³Ge", "count": 6, "place_Å": "-4.42 1.67 3.84", "from_the_nearest_atom_with_the_most_spin_Å": 4.09, "neighbours": "4 Si at 2.40 to 2.42 Å", "spin_on_each_atom": {"HSE06": 0.032, "DD-PBE0": 0.031, "r²SCAN": 0.031, "PBEsol": 0.029, "PBEsol on the mesh": 0.032}, "spin_in_its_sphere_in_HSE06": {"s": 0.003, "p": 0.017, "d": 0.001}, "isotropic_a_MHz": {"HSE06": -4.79, "DD-PBE0": -4.22, "r²SCAN": -5.0, "PBEsol": -3.58, "PBEsol on the mesh": -5.6}, "axial_b_MHz": {"HSE06": -0.95, "DD-PBE0": -0.92, "r²SCAN": -0.95, "PBEsol": -0.83, "PBEsol on the mesh": -0.84}, "principal_values_in_HSE06_MHz": [-6.7, -3.9, -3.78], "axis_of_b_in_HSE06": "-0.59 0.53 0.61"}, {"nucleus": "²⁹Si", "count": 3, "place_Å": "-5.83 5.84 -0.30", "from_the_nearest_atom_with_the_most_spin_Å": 6.14, "neighbours": "4 Ge at 2.40 Å", "spin_on_each_atom": {"HSE06": 0.011, "DD-PBE0": 0.012, "r²SCAN": 0.011, "PBEsol": 0.012, "PBEsol on the mesh": 0.012}, "spin_in_its_sphere_in_HSE06": {"s": 0.001, "p": 0.004}, "isotropic_a_MHz": {"HSE06": -4.07, "DD-PBE0": -4.39, "r²SCAN": -4.72, "PBEsol": -4.65, "PBEsol on the mesh": -4.61}, "axial_b_MHz": {"HSE06": -0.67, "DD-PBE0": -0.68, "r²SCAN": -0.68, "PBEsol": -0.61, "PBEsol on the mesh": -0.67}, "principal_values_in_HSE06_MHz": [-5.41, -3.49, -3.3], "axis_of_b_in_HSE06": "-0.61 0.61 -0.51"}, {"nucleus": "⁷³Ge", "count": 3, "place_Å": "-4.44 4.45 1.08", "from_the_nearest_atom_with_the_most_spin_Å": 4.06, "neighbours": "4 Si at 2.40 Å", "spin_on_each_atom": {"HSE06": 0.024, "DD-PBE0": 0.025, "r²SCAN": 0.025, "PBEsol": 0.024, "PBEsol on the mesh": 0.024}, "spin_in_its_sphere_in_HSE06": {"s": 0.002, "p": 0.013, "d": 0.001}, "isotropic_a_MHz": {"HSE06": -3.78, "DD-PBE0": -3.67, "r²SCAN": -4.05, "PBEsol": -3.61, "PBEsol on the mesh": -3.91}, "axial_b_MHz": {"HSE06": -0.74, "DD-PBE0": -0.74, "r²SCAN": -0.77, "PBEsol": -0.69, "PBEsol on the mesh": -0.69}, "principal_values_in_HSE06_MHz": [-5.26, -3.08, -2.98], "axis_of_b_in_HSE06": "-0.57 0.57 0.60"}, {"nucleus": "²⁹Si", "count": 3, "place_Å": "-3.04 3.05 -0.29", "from_the_nearest_atom_with_the_most_spin_Å": 2.4, "neighbours": "4 Ge at 2.40 Å", "spin_on_each_atom": {"HSE06": 0.026, "DD-PBE0": 0.028, "r²SCAN": 0.024, "PBEsol": 0.028, "PBEsol on the mesh": 0.027}, "spin_in_its_sphere_in_HSE06": {"p": 0.004, "d": 0.002}, "isotropic_a_MHz": {"HSE06": -0.96, "DD-PBE0": -2.22, "r²SCAN": -1.78, "PBEsol": -2.65, "PBEsol on the mesh": -3.25}, "axial_b_MHz": {"HSE06": -1.04, "DD-PBE0": -1.02, "r²SCAN": -0.94, "PBEsol": -0.91, "PBEsol on the mesh": -0.96}, "principal_values_in_HSE06_MHz": [-3.04, 0.52, -0.37], "axis_of_b_in_HSE06": "-0.66 0.66 -0.35"}], "agreement_between_methods": {"about": "Each is against HSE06. The overlap is 1 − Σ|s − s′|/Σ(|s| + |s′|) over all atoms, and is 1 where their spins are the same. The counts and the mean are over the shells above that have a principal value of 5 MHz or more in HSE06, and the mean is of the changes' sizes, in the principal value whose axis lies nearest to that of HSE06's largest.", "DD-PBE0": {"overlap_of_the_atoms'_spins": 0.94, "shells_with_the_same_sign_of_a": "6 of 6", "same_strongest_shell": true, "mean_change_in_the_largest_principal_value_percent": 7}, "r²SCAN": {"overlap_of_the_atoms'_spins": 0.96, "shells_with_the_same_sign_of_a": "6 of 6", "same_strongest_shell": true, "mean_change_in_the_largest_principal_value_percent": 9}, "PBEsol": {"overlap_of_the_atoms'_spins": 0.86, "shells_with_the_same_sign_of_a": "6 of 6", "same_strongest_shell": true, "mean_change_in_the_largest_principal_value_percent": 13}}, "host_crystal": {"space_group": "F-43m", "primitive_cell_Å": ["2.7734 -2.7734 0.0000", "-2.7734 0.0000 -2.7734", "2.7734 2.7734 0.0000"], "supercell_matrix": [[3, 6, 3], [3, 0, 3], [3, 0, -3]], "nearest_image_Å": 16.6}, "run_times": ["a rough start in PBEsol or PBEsol+U, an HSE06 relaxation, and the couplings in HSE06 and then in the three other methods, and in PBEsol on a mesh, in VASP (216 atoms): 6,609 s on 32 vCPUs (AMD EPYC).", "a rough start in PBEsol or PBEsol+U and an HSE06 relaxation of the other state, in VASP (216 atoms): 5,134 s on 32 vCPUs (AMD EPYC)."]}